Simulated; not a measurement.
{"formula": "Mg2InSbN4", "space_group": "Pmn2_1", "property": "point defect", "of": {"defect": "W on Sb's site"}, "method": {"name": "r²SCAN supercell at one k-point, searched from several starting structures in PBEsol, relaxed in VASP, given its energies by single points in our DFT code, corrected for its size, and set against HSE06's band edges", "program": "VASP 6.6.1 for the supercells' structures, with our DFT code for their energies, our DFT code for the band edges and the permittivity, and pydefect 0.10.1 for the correction", "known_error": "Twenty donors' levels were 0.15 eV from measured ones on average, but the seven deeper than 0.1 eV were 0.4 off and the worst 1.4; formation energies were 0.5 eV off for Schottky and Frenkel pairs, nearly all in halides, and a like calculation of neutral oxygen vacancies was 0.8 eV off. All those tests but the oxygen vacancies' had VASP's energies for the supercells, and not our DFT code's. The cells weren't relaxed again in our DFT code, which would usually change the energies only slightly."}, "notes": ["Charges from +1 to −1 were calculated, in a supercell of 64 atoms whose images lie 10.6 Å apart. There, at one mean-value k-point, away from Γ, VASP relaxed eight defect structures with PBEsol, and then, with r²SCAN, the best at each charge that the defect held. A relaxation stops, often at its first step in the second functional, once it is predicted to gain under 4 meV more in the first or 8 meV in the second, and that gain is counted. One that runs out of steps may have up to 50 meV left. The size correction (after Kumagai and Oba) uses a static permittivity of 8.4 to 10.4 by axis.", "Only the nearest neighbours are listed, so longer bonds may be left out.", "Spin–orbit coupling is left out, though it is strong in the 5d shell of W, so any level or spin that involves that shell is less sure.", "The remaining notes are on the crystal's structure and ground state.", "The gap in r²SCAN is typically 20 to 30% too narrow, by our tests."], "caution": "Some of these results are doubtful; see the notes after them.", "structure": {"cell": {"a": 6.831, "b": 5.943, "c": 5.486}, "sites": [["Mg", "4b", 0.2492, 0.167, 0], ["In", "2a", 0, 0.3351, 0.4989], ["Sb", "2a", 0, 0.6701, 0.9952], ["N", "2a", 0, 0.349, 0.1022], ["N", "2a", 0, 0.6779, 0.632], ["N", "4b", 0.2355, 0.8337, 0.1177]], "relaxed_in": "r²SCAN", "starting_structure": "a calculated one from the Alexandria database"}, "values": {"host_band_gap_eV": 2.24, "stable_charges": [1, 0], "further_charges_may_be_stable": true, "transition_levels": [{"charges": "+1/0", "above_valence_band_eV": 2.21, "below_conduction_band_eV": 0.03, "kind": "shallow donor"}], "formation_energy_with_fermi_level_at_valence_band_top_eV": {"+1": -1.18, "0": 1.03}, "formation_energy_with_fermi_level_in_mid_gap_eV": -0.06, "growth_for_these_energies": {"chemical_potentials_from_elements_at_0_K_eV": {"W": -3.99, "Sb": -0.3}, "in_equilibrium_with": ["solid InSb from the Materials Project", "solid Mg₃N₂ from the Materials Project", "solid InN from the Materials Project", "solid Mg₃WN₄ from OQMD"]}}, "ground_state": {"method": "r²SCAN", "program": "our DFT code", "energy_above_hull_meV_per_atom": 7, "magnetic_order": "none"}, "notes_on_the_results": {"notes": ["Aligned by the mean electrostatic potential, HSE06's valence-band top lies 0.54 eV below r²SCAN's, and its conduction-band bottom 0.16 eV above r²SCAN's, whose gap is 1.55 eV with the supercell's settings. These values leave out spin–orbit coupling, which hardly changes the ground state's gap. Unless it is said below, a deep level stays put while those edges move, so its depth changes by that edge's shift.", "The formation energies and levels are from single points in our DFT code with r²SCAN, at the same k-point, on the structures that VASP relaxed: the perfect cell's and the defect's at a charge of +1. The elements' energies are our DFT code's too, as the chemical potentials are. The structures, the spins, the orbitals that decide which states count and the band masses are VASP's. So are r²SCAN's own gap and band edges above.", "The level (+1/0) is shallow: no deeper state of its electron was found by a search that began in PBEsol, and a hydrogen-like model with a calculated band mass of 0.18 free-electron masses binds it by roughly 0.028 eV.", "At a charge of +1, it has 4 N at 1.88 Å, where Sb had 4 N at 2.00 Å.", "By these energies the crystal can't form from N₂ at 1000 K and 1 bar (−1.03 eV for N), so, of the growths that its competing phases allow, the one that needs the least of that gas is taken, whether or not it is the best. These energies put the crystal 1 meV per atom above its competing phases of other formulas, which is within the functional's error, so it is taken as level with them, which narrows the chemical potentials' range or fixes them.", "Where W has a partly filled d or f shell, its levels are less sure, since r²SCAN misplaces such a shell. At a charge of −1 the extra electrons spread widely from each of the search's usual starting structures that settled in PBEsol, whose conduction band lies too low. So three distorted starting structures were relaxed again at a k-point where that band lies 0.92 eV higher. None gave a settled structure with those electrons localised in the gap. A DX centre isn't ruled out.", "With the Fermi level less than 1.18 eV above the valence-band top its energy is below zero, so it would form until it had pushed the Fermi level back."]}, "run_times": {"this_property": ["Our DFT code, r²SCAN single point, 3 runs: from 11 s (16 atoms, 48 k-points) to 49 s (64 atoms, 1 k-point, charged cell) on 4 vCPUs, summing to 95 s.", "Our DFT code, HSE06 single point (16 atoms, 54 k-points): 61 s on 16 vCPUs (AMD EPYC).", "Our DFT code, r²SCAN single point with band energies (16 atoms, 108 k-points, bands at 4 k-points): 18 s on 4 vCPUs (AMD EPYC).", "Our DFT code, r²SCAN DFPT Γ-point phonons, permittivity and Born charges with their ground state (16 atoms, 72 k-points, 336-point k-mesh for the density and further k-points of its own for the field's response): 2.9 min on 16 vCPUs (AMD EPYC).", "pydefect, finite-size charge corrections, 8 runs: 2 s each on 4 vCPUs, summing to 16 s.", "Its runs, timed or not, include those on the perfect crystal, and any on an element, but not those behind its hull of competing phases."]}}